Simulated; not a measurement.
{"case": "Se in place of Si at the interface of Er₃Si₅(0001) on Si(111)", "method": "The results below are calculated by density functional theory, and not measured. Each follows the name of its functional. The learned potential PET-MAD relaxed 222 starting structures. From its lowest, undistorted sites and displacements of the best, r²SCAN in our DFT code (PAW, 500 eV, Gaussian smearing of 0.1 eV) relaxed 18 to 0.02 eV/Å on a shifted 3×2 k-mesh, and gave the listed sites' values on 6×4. The slab has a dipole correction. Its two ends are held, at the distance that PET-MAD's relaxation or else the clean cell gave, unless r²SCAN's stress across it was over 0.3 GPa and so reset that. HSE06, also in our DFT code, ran on the whole cell at r²SCAN's structures. Its value is its difference from r²SCAN on 2×1, added to r²SCAN's. Band edges are the bulk crystal's in the same functional, placed in the cell by the potential at its atoms. For the lower density, only each region's lowest site, and any undistorted rival of a distorted one, were relaxed again by r²SCAN in a wider cell, with spin where they had it and values on 3×3. The meshes leave a change of under about 0.03 eV between the densities unresolved. Er is trivalent, with its 4f shell in the core, and PET-MAD was given Y in its place. A site has spin only where a moment is given. Nothing has spin–orbit coupling.", "check_against_measurements": "This method failed its check against measurements: r²SCAN missed 14 segregation and partition energies at silicides and germanides by 0.46 eV (root mean square), against 0.28 eV for guessing zero, though nearly all of those rest on one study each and about half weren't at equilibrium. Its shifts at the lowest site missed 22 measured changes in the effective barrier, mostly at unknown densities of dopant, by 0.26 eV, against 0.29 eV for guessing no change, and had the right sign for only 11 of the 15 that were 0.1 eV or more. No measurement tested the segregation energy from the semiconductor's interior, which site is lowest, the barriers themselves, or any value in HSE06 or at the lower density.", "numerical_checks": "In 24 cases at contacts, r²SCAN single points in VASP came within 0.08 eV of our DFT code's for one segregation energy each and any shift, and a finer k-mesh moved those by up to 0.04 eV. A longer search found no lower site for that energy but for a form of Se in Si that only a dense sheet can take. A slab thinner by a fifth moved four dopants' energies at one contact by up to 0.07 eV from the semiconductor's interior and 0.13 eV from the metal's.", "limits": "This is one ordered interface at 0 K, with one dopant atom in each cell. It has no steps, dislocations, vacancies, clusters or second phases, which can dominate a real sample, and nothing tests whether so much of the dopant would dissolve.", "interface": "Calculated figures here are r²SCAN's, unless another method is named. Er₃Si₅ (AlB₂ type with ordered vacancies, space group P-62m, with a = 6.52 and c = 4.12 Å before straining) is laid with its (0001) face on Si(111), and its [−1 0 1 0] direction along the semiconductor's [1 0 −1]. The semiconductor has r²SCAN's own lattice, and the contact is strained to fit it, by +2.2% both along that direction and across it. This orientation was picked because it fits a small cell, and needn't be the one in which a real film grows. The Si ends in a plane of 6 Si. The next plane has 6 Er, and the one over it 10 Si. The bonds from the semiconductor to the contact, up to 1.2 times the sum of the covalent radii, are 24 Si–Er of 2.98 to 3.06 Å. The slab has 29 Å of the semiconductor under 14 Å of the contact. The contact's far face is held on the strained crystal's sites, and is bare. Hydrogen closes every bond of the semiconductor's far face. The learned potential PET-MAD searched over where each crystal ends and how the two lie, with single atoms of Er and Si added or removed, and r²SCAN relaxed 4 of its lowest structures. The lowest of those was taken. Short anneals with that potential then found no lower arrangement of the same atoms. Er has its 4f shell in the core, and in that search the learned potential treated it as yttrium. The search may have missed a lower structure, and kept only abrupt ones, so any mixing or further reaction of the two crystals is left out. The structure wasn't compared with a measured one.", "definitions": "The segregation energy is that of the cell with Se on the lowest site found at the interface, less that with it on the lowest found in one side's interior, both in place of Si. It is negative where the dopant prefers the interface, which reaches from about 4.5 Å under the boundary to 4.0 Å over it. The boundary is the height at which Si, below, meets Er₃Si₅. The energies in sites count from that lowest site at the interface. Every cell is neutral and has one dopant, so in an interior too the dopants form a sheet. Its carriers can pass to the other side, 1 to 2 nm away, so that reference isn't a bulk crystal's at a set Fermi level. The shift is the doped cell's barrier for electrons less the clean cell's, from the electrostatic potential at the deep atoms of each side, so that it includes any band bending in the first 1 to 2 nm. The barrier for holes changes by as much the other way. A barrier lies between the Fermi level and a band edge of bulk Si, and is negative where the Fermi level is in that band. Se was also tried in place of Er or as an interstitial, with DFT only where the potential put that near the lowest. Sites that replace different atoms are compared at the chemical potentials that the crystals Si and Er₃Si₅ set.", "warnings": ["HSE06 had a coarse k-mesh here, on which other contacts' shifts were up to about 0.1 eV off.", "Some of these results are doubtful; see the notes after them."], "dopant_density_in_1e14_per_cm2": 1.3, "segregation_energy_eV": {"from the interior of Si": {"r2SCAN": -1.73, "HSE06": -1.86}, "from the interior of Er₃Si₅": {"r2SCAN": 0.87, "HSE06": 0.81}}, "electron_barrier_shift_eV": {"r2SCAN": -0.03, "HSE06": -0.02}, "lowest_site_at_the_interface": {"relaxed_in": "r2SCAN", "place": "the second atomic layer of Er₃Si₅", "sort": "in place of Si", "height_over_the_boundary_A": 2.9, "neighbours": "4 Er at 2.74 to 2.94 Å and 2 Si at 2.79 to 2.83 Å", "replaces_atom": 130, "moved_off_that_site_A": 0.9}, "partition_energy_eV": {"inside Er₃Si₅ less inside Si": {"r2SCAN": -2.6, "HSE06": -2.66}}, "barriers_eV": {"r2SCAN": {"clean": {"for electrons": 0.1, "for holes": 0.68}, "doped": {"for electrons": 0.07, "for holes": 0.71}}, "HSE06": {"clean": {"for electrons": 0.18, "for holes": 0.97}, "doped": {"for electrons": 0.16, "for holes": 0.99}}}, "at_a_lower_density_in_r2SCAN": {"dopant_density_in_1e14_per_cm2": 0.65, "segregation_energy_eV": {"from the interior of Si": -1.68, "from the interior of Er₃Si₅": 1.39}, "electron_barrier_shift_eV": -0.01, "neighbours_at_the_interface": "4 Er at 2.77 to 2.89 Å and 2 Si at 2.87 Å"}, "sites": [{"relaxed_in": "r2SCAN", "place": "the interior of Si", "sort": "in place of Si", "height_over_the_boundary_A": -14.5, "neighbours": "4 Si at 2.53 to 2.57 Å", "replaces_atom": 52, "counts_as_the_interface": false, "energy_eV": {"r2SCAN": 1.73, "HSE06": 1.86}, "raises_the_upper_ends_levels_against_the_lowers_by_eV": {"r2SCAN": 0.13}}, {"relaxed_in": "r2SCAN", "place": "the sixth atomic layer of Si", "sort": "in place of Si", "height_over_the_boundary_A": -8.2, "neighbours": "4 Si at 2.53 to 2.56 Å", "replaces_atom": 56, "counts_as_the_interface": false, "energy_eV": {"r2SCAN": 1.71}}, {"relaxed_in": "r2SCAN", "place": "the third atomic layer of Si", "sort": "in place of Si", "height_over_the_boundary_A": -4.4, "neighbours": "4 Si at 2.49 to 2.66 Å", "replaces_atom": 104, "counts_as_the_interface": true, "energy_eV": {"r2SCAN": 1.61, "HSE06": 1.73}, "electron_barrier_shift_eV": {"r2SCAN": -0.07, "HSE06": -0.09}}, {"relaxed_in": "r2SCAN", "place": "the first atomic layer of Si", "sort": "in place of Si", "height_over_the_boundary_A": -1.0, "neighbours": "3 Si at 2.55 to 2.81 Å and 3 Er at 2.99 to 3.06 Å", "replaces_atom": 106, "counts_as_the_interface": true, "energy_eV": {"r2SCAN": 0.62}, "electron_barrier_shift_eV": {"r2SCAN": -0.06}}, {"relaxed_in": "r2SCAN", "place": "the second atomic layer of Er₃Si₅", "sort": "in place of Si", "height_over_the_boundary_A": 2.9, "neighbours": "4 Er at 2.76 to 2.95 Å and 2 Si at 2.82 to 2.83 Å", "replaces_atom": 132, "moved_off_that_site_A": 0.9, "counts_as_the_interface": true, "energy_eV": {"r2SCAN": 0.0, "HSE06": -0.06}, "electron_barrier_shift_eV": {"r2SCAN": -0.04, "HSE06": -0.04}}, {"relaxed_in": "r2SCAN", "place": "the second atomic layer of Er₃Si₅", "sort": "in place of Si", "height_over_the_boundary_A": 2.9, "neighbours": "4 Er at 2.74 to 2.94 Å and 2 Si at 2.79 to 2.83 Å", "replaces_atom": 130, "moved_off_that_site_A": 0.9, "counts_as_the_interface": true, "energy_eV": {"r2SCAN": 0.0, "HSE06": 0.0}, "electron_barrier_shift_eV": {"r2SCAN": -0.03, "HSE06": -0.02}}, {"relaxed_in": "r2SCAN", "place": "the interior of Er₃Si₅", "sort": "in place of Si", "height_over_the_boundary_A": 7.1, "neighbours": "1 Si at 2.56 Å and 6 Er at 2.87 to 3.07 Å", "replaces_atom": 152, "largest_move_of_another_atom_A": 1.6, "counts_as_the_interface": false, "energy_eV": {"r2SCAN": -0.87, "HSE06": -0.81}}], "change_in_an_electrons_potential_energy": {"about": "In r²SCAN, with the dopant on that lowest site: the median over the other atoms in slices of 4 Å, against the deep atoms of Si.", "height_over_the_boundary_A": [-30, -27, -23, -18, -14, -10, -6, -1, 2, 6, 10, 14], "eV": [0.0, 0.0, 0.0, 0.0, 0.0, 0.0, -0.01, -0.02, 0.08, 0.1, 0.04, 0.02]}, "structures": {"about": "Cartesian positions in Å, both relaxed in r²SCAN. The doped one has the lowest site at the interface, and began from PET-MAD's relaxed structure. Atoms count from 1.", "cell": [[0.0, 6.6678, 0.0], [-11.5489, 0.0, 0.0], [0.0, 0.0, 59.832]], "boundary_z": 38.17, "held_atoms": [1, 2, 8, 9, 15, 16, 22, 23, 29, 30, 36, 37, 43, 44, 45, 46, 47, 48, 162, 163, 164, 165, 166, 167, 168, 169, 183, 184, 185, 186, 187, 188, 189, 190], "clean": ["Si -1.924 3.334 7.995", "Si 0.001 4.446 8.755", "Si 0.000 4.446 11.109", "Si -9.624 5.557 11.896", "Si -9.624 5.557 14.252", "Si -7.699 0.000 15.038", "Si -7.699 0.000 17.395", "Si -3.849 0.000 7.995", "Si -1.924 1.112 8.755", "Si -1.924 1.112 11.109", "Si 0.000 2.223 11.896", "Si 0.000 2.223 14.252", "Si -9.624 3.334 15.038", "Si -9.624 3.333 17.395", "Si -9.623 3.334 7.995", "Si -7.699 4.446 8.755", "Si -7.699 4.446 11.109", "Si -5.774 5.557 11.896", "Si -5.774 5.557 14.252", "Si -3.849 0.000 15.038", "Si -3.849 0.000 17.395", "Si 0.001 0.000 7.995", "Si -9.623 1.112 8.755", "Si -9.624 1.112 11.109", "Si -7.699 2.223 11.896", "Si -7.699 2.223 14.252", "Si -5.774 3.334 15.038", "Si -5.774 3.333 17.395", "Si -5.774 3.334 7.995", "Si -3.849 4.446 8.755", "Si -3.849 4.446 11.109", "Si -1.924 5.557 11.896", "Si -1.924 5.557 14.252", "Si 0.000 0.000 15.038", "Si 0.000 0.000 17.395", "Si -7.699 0.000 7.995", "Si -5.774 1.112 8.755", "Si -5.774 1.112 11.109", "Si -3.849 2.223 11.896", "Si -3.849 2.223 14.252", "Si -1.925 3.334 15.038", "Si -1.925 3.333 17.395", "H -1.925 3.335 6.500", "H -3.849 0.000 6.500", "H -9.623 3.334 6.500", "H 0.000 0.001 6.500", "H -5.774 3.334 6.500", "H -7.699 0.000 6.500", "Si -5.774 1.110 18.181", "Si -5.774 1.111 20.538", "Si -3.850 2.221 21.324", "Si -3.850 2.221 23.681", "Si -1.925 3.332 24.467", "Si -1.925 3.333 26.825", "Si 0.000 4.443 27.610", "Si 0.000 4.443 29.968", "Si -9.625 5.554 30.754", "Si -7.699 4.444 18.181", "Si -7.699 4.444 20.538", "Si -5.774 5.555 21.324", "Si -5.775 5.555 23.681", "Si -3.850 -0.002 24.467", "Si -3.850 -0.002 26.825", "Si -1.925 1.110 27.611", "Si -1.925 1.110 29.968", "Si 0.000 2.220 30.754", "Si -1.925 1.111 18.181", "Si -1.925 1.111 20.538", "Si 0.000 2.221 21.324", "Si 0.000 2.221 23.682", "Si -9.624 3.332 24.467", "Si -9.624 3.332 26.825", "Si -7.700 4.444 27.610", "Si -7.700 4.444 29.968", "Si -5.775 5.554 30.754", "Si -3.850 4.444 18.181", "Si -3.850 4.444 20.538", "Si -1.925 5.555 21.324", "Si -1.925 5.555 23.681", "Si 0.000 -0.002 24.467", "Si 0.000 -0.002 26.825", "Si -9.624 1.109 27.611", "Si -9.624 1.109 29.968", "Si -7.700 2.221 30.752", "Si -9.624 1.110 18.181", "Si -9.624 1.111 20.538", "Si -7.699 2.221 21.324", "Si -7.699 2.221 23.681", "Si -5.775 3.332 24.467", "Si -5.775 3.332 26.825", "Si -3.850 4.443 27.610", "Si -3.850 4.443 29.968", "Si -1.925 5.554 30.752", "Si 0.000 4.444 18.181", "Si 0.000 4.444 20.538", "Si -9.624 5.555 21.324", "Si -9.624 5.555 23.682", "Si -7.699 -0.001 24.467", "Si -7.699 -0.001 26.825", "Si -5.775 1.109 27.611", "Si -5.775 1.109 29.968", "Si -3.850 2.220 30.754", "Si -9.625 5.554 33.113", "Si -7.700 -0.002 33.888", "Si -7.700 0.003 36.228", "Si -5.781 1.114 37.136", "Si 0.000 2.220 33.113", "Si -9.624 3.330 33.888", "Si -9.623 3.334 36.231", "Si -7.700 4.441 37.131", "Si -5.775 5.554 33.113", "Si -3.849 6.664 33.888", "Si -3.849 6.668 36.231", "Si -1.926 1.107 37.131", "Si -7.700 2.220 33.110", "Si -5.776 3.330 33.888", "Si -5.777 3.334 36.231", "Si -3.844 4.448 37.136", "Si -1.925 5.554 33.110", "Si -0.002 6.664 33.888", "Si -0.002 6.668 36.231", "Si -9.619 1.114 37.136", "Si -3.850 2.220 33.113", "Si -1.925 3.332 33.888", "Si -1.926 3.336 36.228", "Si -0.007 4.448 37.136", "Er -11.511 0.023 39.209", "Er -3.890 0.024 39.209", "Er -1.926 3.289 39.208", "Si -9.347 1.273 41.216", "Si -6.054 1.273 41.216", "Si -1.926 0.789 41.214", "Si -3.851 2.220 41.129", "Si -0.001 2.220 41.129", "Er -11.434 0.065 43.206", "Er -3.966 0.065 43.206", "Er -1.926 3.200 43.209", "Er -5.736 3.358 39.209", "Er -9.664 3.357 39.209", "Er -7.700 6.623 39.208", "Si -3.572 4.607 41.216", "Si -0.280 4.607 41.216", "Si -7.700 4.123 41.214", "Si -9.625 5.554 41.129", "Si -5.775 5.554 41.129", "Er -5.660 3.399 43.206", "Er -9.741 3.399 43.206", "Er -7.700 6.534 43.209", "Si -9.352 1.268 45.236", "Si -6.048 1.268 45.236", "Si -1.926 0.802 45.242", "Si -3.853 2.220 45.224", "Si 0.001 2.220 45.224", "Er -11.441 0.059 47.251", "Er -3.960 0.059 47.251", "Er -1.926 3.209 47.247", "Si -9.345 1.273 49.281", "Si -6.056 1.273 49.281", "Si -1.926 0.784 49.284", "Si -3.853 2.217 49.299", "Si 0.000 2.217 49.299", "Er -11.448 0.056 51.309", "Er -3.954 0.056 51.309", "Er -1.926 3.212 51.309", "Si -9.344 1.270 53.332", "Si -6.057 1.270 53.332", "Si -1.926 0.783 53.332", "Si -3.851 2.219 53.332", "Si -0.002 2.219 53.332", "Si -3.578 4.602 45.236", "Si -0.274 4.602 45.236", "Si -7.701 4.136 45.242", "Si -9.627 5.554 45.224", "Si -5.773 5.553 45.224", "Er -5.667 3.393 47.251", "Er -9.734 3.393 47.251", "Er -7.701 6.543 47.247", "Si -3.571 4.607 49.281", "Si -0.282 4.607 49.281", "Si -7.701 4.118 49.284", "Si -9.627 5.551 49.299", "Si -5.774 5.551 49.299", "Er -5.673 3.390 51.309", "Er -9.728 3.390 51.309", "Er -7.701 6.546 51.309", "Si -3.570 4.604 53.332", "Si -0.283 4.604 53.332", "Si -7.701 4.117 53.332", "Si -9.626 5.553 53.332", "Si -5.776 5.553 53.332"], "doped": ["Si -1.924 3.334 8.007", "Si 0.001 4.446 8.767", "Si 0.000 4.446 11.121", "Si -9.624 5.557 11.908", "Si -9.623 5.557 14.264", "Si -7.698 0.000 15.050", "Si -7.698 0.000 17.407", "Si -3.849 0.000 8.007", "Si -1.924 1.112 8.767", "Si -1.925 1.112 11.121", "Si 0.000 2.223 11.908", "Si 0.001 2.223 14.264", "Si -9.623 3.334 15.050", "Si -9.623 3.334 17.407", "Si -9.623 3.334 8.007", "Si -7.699 4.446 8.767", "Si -7.699 4.446 11.121", "Si -5.774 5.557 11.908", "Si -5.773 5.557 14.264", "Si -3.849 0.000 15.050", "Si -3.848 0.000 17.407", "Si 0.001 0.000 8.007", "Si -9.623 1.112 8.767", "Si -9.624 1.112 11.121", "Si -7.699 2.223 11.908", "Si -7.698 2.223 14.264", "Si -5.773 3.334 15.050", "Si -5.773 3.334 17.407", "Si -5.774 3.334 8.007", "Si -3.849 4.446 8.767", "Si -3.850 4.446 11.121", "Si -1.925 5.557 11.908", "Si -1.924 5.557 14.264", "Si 0.001 0.000 15.050", "Si 0.001 0.000 17.407", "Si -7.699 0.000 8.007", "Si -5.774 1.112 8.767", "Si -5.774 1.112 11.121", "Si -3.850 2.223 11.908", "Si -3.849 2.223 14.264", "Si -1.924 3.334 15.050", "Si -1.923 3.334 17.406", "H -1.924 3.335 6.512", "H -3.849 0.000 6.512", "H -9.623 3.334 6.512", "H 0.000 0.001 6.512", "H -5.774 3.334 6.513", "H -7.699 0.000 6.512", "Si -5.773 1.111 18.192", "Si -5.773 1.111 20.549", "Si -3.848 2.222 21.335", "Si -3.848 2.221 23.692", "Si -1.924 3.333 24.478", "Si -1.924 3.333 26.835", "Si 0.001 4.444 27.620", "Si 0.000 4.444 29.977", "Si -9.623 5.553 30.762", "Si -7.698 4.445 18.192", "Si -7.698 4.445 20.549", "Si -5.773 5.555 21.335", "Si -5.773 5.555 23.692", "Si -3.848 -0.002 24.478", "Si -3.849 -0.002 26.835", "Si -1.924 1.110 27.620", "Si -1.926 1.110 29.977", "Si -0.001 2.221 30.761", "Si -1.923 1.111 18.192", "Si -1.923 1.111 20.549", "Si 0.001 2.222 21.335", "Si 0.001 2.222 23.692", "Si -9.623 3.332 24.478", "Si -9.623 3.332 26.835", "Si -7.698 4.443 27.620", "Si -7.698 4.443 29.977", "Si -5.776 5.554 30.765", "Si -3.848 4.445 18.192", "Si -3.848 4.445 20.549", "Si -1.923 5.555 21.335", "Si -1.924 5.555 23.692", "Si 0.001 -0.002 24.477", "Si 0.000 -0.001 26.834", "Si -9.624 1.109 27.620", "Si -9.625 1.109 29.977", "Si -7.699 2.219 30.761", "Si -9.623 1.111 18.192", "Si -9.623 1.111 20.550", "Si -7.698 2.222 21.335", "Si -7.698 2.222 23.693", "Si -5.773 3.332 24.478", "Si -5.773 3.332 26.835", "Si -3.849 4.444 27.623", "Si -3.850 4.444 29.981", "Si -1.924 5.556 30.765", "Si 0.001 4.445 18.192", "Si 0.001 4.445 20.549", "Si -9.623 5.555 21.335", "Si -9.623 5.555 23.692", "Si -7.698 -0.002 24.477", "Si -7.699 -0.002 26.834", "Si -5.774 1.109 27.620", "Si -5.775 1.108 29.976", "Si -3.851 2.219 30.763", "Si -9.623 5.553 33.120", "Si -7.702 -0.002 33.901", "Si -7.710 0.008 36.248", "Si -5.781 1.115 37.141", "Si -0.003 2.223 33.118", "Si -9.624 3.327 33.893", "Si -9.633 3.326 36.237", "Si -7.705 4.440 37.128", "Si -5.777 5.553 33.124", "Si -3.852 6.665 33.902", "Si -3.857 6.657 36.244", "Si -1.928 1.102 37.131", "Si -7.700 2.218 33.118", "Si -5.779 3.329 33.899", "Si -5.777 3.332 36.243", "Si -3.859 4.440 37.178", "Si -1.925 5.558 33.123", "Si 0.005 6.669 33.896", "Si 0.006 6.678 36.237", "Si -9.621 1.118 37.189", "Si -3.854 2.220 33.121", "Si -1.930 3.334 33.891", "Si -1.947 3.332 36.231", "Si -0.019 4.449 37.112", "Er -11.561 -0.017 39.214", "Er -3.860 0.052 39.221", "Er -1.889 3.259 39.210", "Se -8.580 1.748 41.059", "Si -5.801 1.234 41.246", "Si -1.917 0.772 41.230", "Si -3.745 2.278 41.134", "Si 0.010 2.153 41.166", "Er -11.455 0.026 43.234", "Er -3.922 0.086 43.223", "Er -1.911 3.194 43.235", "Er -5.748 3.358 39.268", "Er -9.712 3.451 39.242", "Er -7.620 6.580 39.248", "Si -3.438 4.659 41.222", "Si -0.272 4.533 41.218", "Si -7.668 4.378 41.232", "Si -9.687 5.629 41.182", "Si -5.663 5.571 41.143", "Er -5.640 3.427 43.190", "Er -9.748 3.380 43.173", "Er -7.674 6.580 43.168", "Si -9.356 1.255 45.169", "Si -6.061 1.294 45.235", "Si -1.921 0.800 45.254", "Si -3.855 2.223 45.236", "Si 0.001 2.223 45.238", "Er -11.423 0.059 47.248", "Er -3.969 0.065 47.254", "Er -1.922 3.207 47.255", "Si -9.346 1.272 49.271", "Si -6.058 1.278 49.282", "Si -1.924 0.775 49.281", "Si -3.853 2.214 49.303", "Si 0.002 2.212 49.303", "Er -11.448 0.056 51.309", "Er -3.954 0.056 51.309", "Er -1.926 3.212 51.309", "Si -9.344 1.270 53.332", "Si -6.057 1.270 53.332", "Si -1.926 0.783 53.332", "Si -3.851 2.219 53.332", "Si -0.001 2.219 53.332", "Si -3.585 4.606 45.247", "Si -0.266 4.598 45.244", "Si -7.684 4.099 45.237", "Si -9.605 5.530 45.216", "Si -5.781 5.567 45.214", "Er -5.663 3.401 47.258", "Er -9.720 3.386 47.246", "Er -7.701 6.549 47.237", "Si -3.573 4.607 49.285", "Si -0.272 4.603 49.278", "Si -7.697 4.114 49.285", "Si -9.620 5.548 49.304", "Si -5.775 5.555 49.298", "Er -5.673 3.390 51.309", "Er -9.728 3.390 51.309", "Er -7.701 6.546 51.309", "Si -3.570 4.604 53.332", "Si -0.283 4.604 53.332", "Si -7.701 4.117 53.332", "Si -9.626 5.553 53.332", "Si -5.776 5.553 53.332"]}, "notes_on_the_results": {"warnings": ["HSE06 puts another of the sites 0.06 eV under r²SCAN's lowest, which the main values keep.", "On some of the other sites r²SCAN's Fermi level reaches a band edge, which limits their shifts.", "In r²SCAN Se lies lower inside Er₃Si₅ than on any site that was found at the interface.", "In r²SCAN the segregation energy from Er₃Si₅ changes by +0.52 eV at the lower density, so the main value isn't a lone dopant's.", "1 of the relaxed structures had rearranged the cell in a way that also lowers the clean one, and was set aside. So the clean structure isn't the lowest of its composition."]}, "run_times": ["r²SCAN relaxation in our DFT code, 21 runs (190 atoms): 199 to 446 s each on 16 vCPUs (AMD EPYC).", "search of the dopant's sites with the learned potential PET-MAD (190 atoms): 630 s on 16 vCPUs (AMD EPYC).", "r²SCAN single point in our DFT code, 15 runs (190 atoms): 45 to 793 s each on 16 vCPUs (AMD EPYC).", "run in our DFT code that needed a larger machine (190 atoms): 579 s on 16 vCPUs (AMD EPYC).", "r²SCAN single point in our DFT code, 6 runs (190 to 380 atoms): 233 to 691 s each on 32 vCPUs (AMD EPYC).", "r²SCAN single point in our DFT code (190 atoms): 4,690 s on 16 vCPUs (AMD EPYC).", "HSE06 single point in our DFT code, 6 runs (190 atoms): 1,724 to 2,774 s each on 60 vCPUs (Intel Xeon).", "r²SCAN relaxation in our DFT code, 5 runs (380 atoms): 368 to 743 s each on 32 vCPUs (AMD EPYC).", "r²SCAN band edges of a bulk crystal in our DFT code, 2 runs (2 atoms): 5 s each on 16 vCPUs (AMD EPYC).", "HSE06 band edges of a bulk crystal in our DFT code (2 atoms): 7 s on 16 vCPUs (AMD EPYC)."]}